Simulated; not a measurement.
{"formula": "CrSe2", "space_group": "P-3m1", "property": "magnetic ground state among collinear orders", "method": {"name": "r²SCAN+rVV10", "program": "dft", "known_error": "On metals of V to Ni other than oxides and halides in our tests, it told rightly whether a magnet has a net moment or is an antiferromagnet in 82 of 96, made strong magnets' net moments 14% too large on average, and gave moments to 13 of 22 that have no magnetic order. Its competing phases and elements may have used any of our builds. Put on one zero, their energies agreed within 0.13 meV per atom in nine of ten, but about one magnetic run in fifty ended in another state."}, "notes": ["The moments are spins alone, and a site's is that within a sphere whose radius is about 0.4 of its atom's shortest bond.", "The polarisation is averaged over about 0.1 eV.", "Moments that are too large can reverse the polarisation's sign, as they do in iron.", "In our tests, without rVV10, r²SCAN made most magnetic metals' net moments too large, a few by over half. A weak moment can be several times too large, and even a large one may not be real.", "Without a U, r²SCAN+rVV10 can turn an insulating sulfide or selenide with moments into a metal, as r²SCAN did GaV₄S₈ in our tests, though most such metals had no gap in HSE06 either.", "r²SCAN's large moments on Cr made several metals' volumes over 5% too large in our tests."], "caution": "Some of these results are doubtful; see the notes after them.", "structure": {"cell": {"a": 3.516, "c": 5.671}, "sites": [["Cr", "1a", 0, 0, 0], ["Se", "2d", "1/3", "2/3", 0.253]], "relaxed_in": "r²SCAN+rVV10", "starting_structure": "a calculated one from the Alexandria database"}, "values": {"magnetic_order": "ferromagnetic", "kind_of_order_is_decided_in_this_method": true, "net_moment_μB_per_formula_unit": 2.3, "magnetisation_T": 0.44, "site_moments_μB": {"Cr": 2.65, "Se": -0.22}, "spin_polarisation_at_fermi_level_percent": 53, "list_of_orders": [{"order": "parallel spins", "energy_meV_per_magnetic_atom": 0}, {"order": "spins opposed in none of the Cr–Cr pairs at 3.52 Å, half at 5.66 Å and none at 6.10 Å", "energy_meV_per_magnetic_atom": 9.8}, {"order": "spins opposed in none of the Cr–Cr pairs at 3.52 Å, all at 5.66 Å and none at 6.10 Å", "energy_meV_per_magnetic_atom": 30}, {"order": "spins opposed in 1/3 of the Cr–Cr pairs at 3.52 Å, half at 5.66 Å and 2/3 at 6.10 Å", "energy_meV_per_magnetic_atom": 84}]}, "ground_state": {"method": "r²SCAN+rVV10", "program": "dft", "energy_above_hull_meV_per_atom": 43}, "notes_on_the_results": {"notes": ["By their coarse meshes of k-points, the list's energies can be several meV off.", "The crystal's relaxation began in space group C2/m with 6 atoms in the primitive cell, and ended within 0.03 Å of the higher symmetry of space group P-3m1.", "This is the lowest state found from 12 collinear starts. The list's distances and energies, per Cr, are from rougher runs with fewer k-points, on the structure relaxed from parallel spins. With the two compared states relaxed and with the full k-points, the best other state of short period (spins opposed in none of the pairs at 3.52 Å, all at 5.66 Å and none at 6.10 Å) lies 27 meV per Cr higher. An order that turns over less often, as with two layers up and two down, or unevenly, as with one spin in four, lies closer to parallel spins, at +11.0 meV per Cr with the full k-points, but isn't counted as the best other state. The list leaves out further states, from +85 up."]}}